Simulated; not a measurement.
{"formula": "AgNO3", "space_group": "R3m", "property": "large polarons", "method": {"name": "r²SCAN, by Fröhlich's model and Feynman's solution of it, from the band masses, the Born charges and the vibrations at Γ", "program": "dft", "known_error": "In our tests on six simple semiconductors and halides, the electrons' coupling lay within 20% of the value that follows from measurements in five (listed by Devreese, arXiv:cond-mat/0004497) and was half of it in CuCl (whose measured phonon we took from memory), and holes, edges of d or f bands and compounds of Pb, Bi or Po weren't tested."}, "notes": ["Masses are in electron masses, at the polar phonons' energy from each band edge, and α is the Fröhlich coupling. The model leaves out short-range forces, which can trap a carrier whatever its α.", "Here k is in the reciprocal vectors of the cell that is given.", "The remaining notes are on the crystal's structure and ground state.", "A real form can lie above another if it is made at high pressure or temperature. DFT can also misrank two forms, as r²SCAN puts rutile above anatase, and hcp Co above bcc.", "r²SCAN puts Cu's and Ag's filled d levels too high, so such a compound's gap is typically 0.8 to 1.5 eV too narrow, and can close."], "caution": "Some of these results are doubtful; see the notes after them.", "structure": {"cell": {"a": 5.087, "c": 8.172}, "sites": [["Ag", "3a", 0, 0, 0], ["N", "3a", 0, 0, 0.4203], ["O", "9b", 0.1423, 0.8577, 0.4179]], "relaxed_in": "r²SCAN", "starting_structure": "a calculated one from the Materials Project"}, "values": {"electron_frohlich_coupling": null, "electron_polaron_binding_meV": null, "electron_polaron_mass_m_e": null, "hole_frohlich_coupling": null, "hole_polaron_binding_meV": null, "hole_polaron_mass_m_e": null, "mean_longitudinal_polar_phonon_meV": null}, "ground_state": {"method": "r²SCAN", "program": "dft", "energy_above_hull_meV_per_atom": 24, "magnetic_order": "none"}, "notes_on_the_results": {"notes": ["A vibration at Γ is imaginary, at 132i cm⁻¹, so the crystal would distort. That vibration's kinetic energy is 100% O.", "ε∞ is 3.30. What follows is for the undistorted crystal, and leaves out any vibration that stays imaginary with the long wave's own field. By the others, 1/ε∞ − 1/ε₀, as a mean over directions, is 0.171. The longitudinal polar modes that screen most lie between 17 and 175 meV. One mean stands for them only roughly. Of all this, only ε∞ counts as a value.", "Electrons, at the zone-boundary point k = (0, 0, 1.5): the conductivity mass is 0.92, and α uses ⟨√m⟩² = 1.0. Summed over the polar modes, α is 4.34, and with a mean phonon of 27 meV the length √(ħ/2mω) is 11.7 Å. The polaron is bound by 126 meV, and its mass is 3.1. By direction and band, the masses run from about 0.67 to 3.2 or more, so one mass stands for them only roughly. None of these numbers for the electrons counts as a value, since the crystal would distort.", "Holes, at the zone-boundary point k = (0.5, 0, 0.5): the conductivity mass is 2.2, and α uses ⟨√m⟩² = 2.6. Summed over the polar modes, α is 6.92, and with a mean phonon of 27 meV the length √(ħ/2mω) is 7.4 Å. The polaron is bound by 216 meV, and its mass is 61. With the band's anisotropy, the coupling is taken to add to the polaron's mass as α = 7.80 would in a round band. By direction and band, the masses run from about 1.5 to 9.7 or more, so one mass stands for them only roughly. The polaron's binding and mass are unsure, since so strongly coupled a carrier may well trap itself and hop, which a large polaron's model doesn't describe. None of these numbers for the holes counts as a value, since the crystal would distort.", "The remaining notes are on the crystal's structure and ground state.", "The crystal lies 24 meV per atom above another structure of this formula, one from the Materials Project in space group Pbca."]}, "run_times": {"this_property": ["r²SCAN DFPT Γ-point phonons, permittivity and Born charges with their ground state (5 atoms, 7×7×7 k-mesh, further k-points of its own for the field's response): 12 s on 16 vCPUs (AMD EPYC).", "r²SCAN single point with band energies, 2 runs (5 atoms, 175 k-points): 6 s (bands at 56 k-points) and 7 s (bands at 98 k-points) on 4 vCPUs (AMD EPYC).", "Together these used 4.1 vCPU-minutes."]}}